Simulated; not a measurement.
{"formula": "KLaSiS4", "space_group": "P2_1/m", "property": "electronic permittivity and Born charges", "method": {"name": "HSE06 perturbation theory, with the ions held, on the structure from r²SCAN+rVV10", "program": "dft", "known_error": "In our tests of HSE06 on 19 crystals without moments, the electronic permittivity was typically 2% from the measured one, and at worst 35% too low."}, "notes": ["Those differ slightly, which adds to the error of any difference between the runs, and can by itself fail a check.", "The indices and the reflectance, at normal incidence, hold well below the gap and above the vibrations, and the polarisability is by Clausius and Mossotti's relation. A single permittivity is a mean over directions, and the single index and the reflectance follow from the mean electronic permittivity. The principal indices are listed lowest first, and the birefringence is their spread.", "Tensors have x along a and y in the plane of a and b, and a Born tensor is that of the atom at its site's listed position, with a row for each direction of the field. An element's sites are numbered in the structure's order.", "The remaining notes are on the crystal's structure and ground state.", "The gap in r²SCAN+rVV10 is typically 20 to 30% too narrow, by our tests."], "caution": "Some of these results are doubtful; see the notes after them.", "structure": {"cell": {"a": 6.564, "b": 6.571, "c": 8.604, "beta": 107.51}, "sites": [["K", "2e", 0.2218, 0.25, 0.4326], ["La", "2e", 0.267, 0.25, 0.9476], ["Si", "2e", 0.7103, 0.25, 0.8092], ["S", "2e", 0.8898, 0.25, 0.0619], ["S", "2e", 0.906, 0.25, 0.6564], ["S", "4f", 0.5002, 0.0024, 0.2317]], "relaxed_in": "r²SCAN+rVV10", "starting_structure": "a calculated one from the Materials Project"}, "values": {"electronic_permittivity": 4.27, "refractive_index": 2.07, "principal_refractive_indices": [1.923, 2.114, 2.154], "birefringence": 0.231, "reflectance_below_the_gap": 0.121, "electronic_polarisability_Å3_per_formula_unit": 22.0, "electronic_permittivity_tensor": [[4.64, 0, -0.05], [0, 4.47, 0], [-0.05, 0, 3.7]], "born_charges_e": [{"site": "K", "mean": 1.36, "tensor": [[1.16, 0, -0.02], [0, 1.2, 0], [-0.08, 0, 1.71]]}, {"site": "La", "mean": 3.55, "tensor": [[4.49, 0, -0.06], [0, 3.75, 0], [0.16, 0, 2.41]]}, {"site": "Si", "mean": 2.28, "tensor": [[2.92, 0, -0.01], [0, 2.33, 0], [-0.4, 0, 1.6]]}, {"site": "S1", "mean": -1.88, "tensor": [[-2.28, 0, -0.2], [0, -1.89, 0], [-0.17, 0, -1.48]]}, {"site": "S2", "mean": -1.76, "tensor": [[-2.45, 0, 0.13], [0, -1.07, 0], [0.32, 0, -1.76]]}, {"site": "S3", "mean": -1.77, "tensor": [[-1.92, -0.04, 0.08], [-0.05, -2.16, 0.2], [0.09, 0.12, -1.24]]}]}, "ground_state": {"method": "r²SCAN+rVV10", "program": "dft", "energy_above_hull_meV_per_atom": 0, "magnetic_order": "none"}, "notes_on_the_results": {"notes": ["The field's k-mesh was a little too coarse. So HSE06's response is corrected by two thirds of the change that r²SCAN shows from that mesh to a converged one, since HSE06's electronic permittivity changed by about that share in our tests. Uncorrected, the mean electronic permittivity is 4.21.", "The structure's stability wasn't tested in HSE06. In r²SCAN+rVV10 a vibration at Γ is imaginary, at 35i cm⁻¹."]}, "run_times": {"this_property": ["HSE06 single point (14 atoms, 12 k-points): 13 s on 16 vCPUs (AMD EPYC).", "HSE06 DFPT permittivity and Born charges with their ground state (14 atoms, 12 k-points): 12 min on 16 vCPUs (AMD EPYC).", "r²SCAN DFPT permittivity and Born charges with their ground state (14 atoms, 12 k-points): 31 s on 16 vCPUs (AMD EPYC).", "r²SCAN DFPT permittivity and Born charges with their ground state (14 atoms, 24 k-points, further k-points of its own for the field's response): 20 s on 16 vCPUs (AMD EPYC).", "Together these used 3.5 vCPU-hours."]}}